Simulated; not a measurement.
{"formula": "YN", "space_group": "Fm-3m", "property": "an insulator's quasiparticle gap, as photoemission measures it", "method": {"name": "G₀W₀, starting from the crystal as relaxed in r²SCAN", "program": "dft", "settings": {"start": "r²SCAN"}, "as_run": ["G₀W₀ from r²SCAN, by the DFT code, on the structure that r²SCAN relaxed in the DFT code, with the screening's full dependence on frequency and without spin–orbit coupling or phonons."], "by_quantity": ["band gap, least direct gap: G₀W₀ from r²SCAN"], "in_general": "One step of many-body perturbation theory corrects a starting functional's band edges for screened exchange and correlation. Excitons, phonons and spin–orbit coupling, which usually lower absorption edges, are left out. Started from r²SCAN it averaged 0.1 eV above 24 simple solids' measured gaps, and started from HSE06 0.3, scattering by 0.2. From r²SCAN, shallow filled d levels left gaps too narrow, by 1.4 eV in CuCl and 0.5 in ZnO, probably partly because our basis is incomplete. The DFT code calculates the quasiparticle levels. Our own scripts extrapolate them in plane waves and k-points, interpolate the corrections onto the crystal's denser bands, and for heavy atoms may estimate spin–orbit coupling from its effect in r²SCAN."}, "notes": ["G₀W₀ from r²SCAN, by the DFT code, on the structure that r²SCAN relaxed in the DFT code, with the screening's full dependence on frequency and without spin–orbit coupling or phonons."], "values": {"band_gap_by_G₀W₀_from_r²SCAN_in_eV": 1.12, "least_direct_gap_by_G₀W₀_from_r²SCAN_in_eV": 1.57, "excess_of_the_least_direct_gap_over_the_band_gap_by_G₀W₀_from_r²SCAN_in_eV": 0.45}, "structure": {"cell": {"a": 4.896}, "sites": [["Y", "4a", 0, 0, 0], ["N", "4b", 0.5, 0.5, 0.5]], "relaxed_in": "r²SCAN", "starting_structure": "a measured one from the Crystallography Open Database"}, "notes_on_the_results": {"notes": ["Band gap by G₀W₀: 1.12 eV, indirect, from Γ to X. The least direct gap is 1.57 eV, at X.", "In r²SCAN, G₀W₀'s two edge states lie 0.58 eV apart. With bare exact exchange in place of r²SCAN's exchange and correlation they would lie 7.4 eV apart, so screening takes back 6.3 eV. The quasiparticles' weights Z are 0.74 at the top and 0.79 at the bottom.", "Convergence: 512 k-points, with the screening and the empty bands cut off at 100 eV, give an unconverged 0.66 eV. Extrapolating the mesh, from 216 and 512 points, changes that by +0.05 eV. Extrapolating the basis, by runs with harder PAW files and cutoffs of up to 600 eV on a coarser mesh, changes it by +0.41 eV. The numerical error is about ±0.07 eV, mostly from the basis.", "Spin–orbit coupling changes r²SCAN's gap by under 0.02 eV."], "on_the_method": {"caveats": ["The numerical error is about ±0.07 eV, mostly from the basis."], "uncertainty_of_the_calculation": {"band gap": "0.07 eV"}}}, "run_times": {"this_calculation": ["G₀W₀@r²SCAN quasiparticle energies with their ground state, 6 runs (2 atoms): from 2 s (16 k-points, 75 bands, 100 eV screening cutoff) to 55 s (8×8×8 k-mesh, 75 bands, 100 eV screening cutoff) on 4 vCPUs (AMD EPYC), summing to 2.0 min.", "r²SCAN single point with band energies (2 atoms, 9×9×9 k-mesh, bands at 13 k-points): 1 s on 4 vCPUs (AMD EPYC).", "r²SCAN+SOC single point with band energies (2 atoms, 8×8×8 k-mesh, with a search for the band edges over many further k-points): 4 s on 4 vCPUs (AMD EPYC).", "Together these used 8.4 vCPU-minutes."]}}